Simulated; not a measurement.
{"formula": "PdCu7", "space_group": "Fm-3m", "property": "Bader charges", "method": {"name": "r²SCAN, with Bader's analysis of the density", "program": "our DFT code", "known_error": "In our tests on over 100 crystals, our DFT code's and VASP's mean charges of an element differed by 0.01 e in the median, and by about 0.3 e at most, in perchlorates, where our DFT code's match a calculation with all the electrons."}, "notes": ["A Bader charge is not an oxidation state: in a salt it's usually smaller, and in an alloy it also counts how the atoms share the space.", "Our own script averages the atoms' charges, and gives any maximum of the density on a bond between two like atoms of a non-metal or metalloid to those atoms.", "Electrons between the atoms, as in an electride, count as an atom's unless the density has a maximum there."], "values": {"mean_charges_e": {"Pd": -0.43, "Cu": 0.06}, "mean_basin_volumes_Å3": {"Pd": 15.2, "Cu": 11.5}}, "structure": {"cell": {"a": 7.259}, "sites": [["Pd", "4a", 0, 0, 0], ["Cu", "4b", 0.5, 0.5, 0.5], ["Cu", "24d", 0, 0.25, 0.25]], "relaxed_in": "r²SCAN", "starting_structure": "a calculated one from the Alexandria database"}, "ground_state": {"method": "r²SCAN", "program": "our DFT code", "energy_above_hull_meV_per_atom": 6, "magnetic_order": "none"}, "run_times": {"this_property": ["Our DFT code, r²SCAN single point with Bader charges (8 atoms, 1,024 k-points): 13 s on 4 vCPUs (AMD EPYC)."]}}